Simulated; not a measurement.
{"formula": "ScTiIr", "space_group": "P-62m", "property": "electric field gradients and quadrupole couplings", "method": {"name": "r²SCAN", "program": "dft", "known_error": "These runs use's own PAW data, which differ from the ground state's."}, "notes": ["The gradients are for atoms at rest. Vzz is the tensor's principal value of largest size. A coupling is the size of eQVzz/h, for the isotope's tabulated quadrupole moment Q (Stone, IAEA, INDC(NDS)-0833, 2021). A site's number counts its element's sites in the structure's order.", "Spin–orbit coupling is left out, which can move the gradients at and beside Ir. In our tests it moved some heavy elements' by next to nothing, and Bi's in Bi₂Se₃ by over half."], "caution": "Some of these results are doubtful; see the notes after them.", "structure": {"cell": {"a": 6.556, "c": 4.37}, "sites": [["Sc", "3f", 0.4233, 0, 0], ["Ti", "3g", 0.7483, 0, 0.5], ["Ir", "1a", 0, 0, 0], ["Ir", "2d", "1/3", "2/3", 0.5]], "relaxed_in": "r²SCAN", "starting_structure": "a calculated one from the Alexandria database"}, "values": {"sites": {"Sc": {"Vzz_1e21_V_per_m2": 1.63, "asymmetry": 0.51, "isotope": "45Sc", "quadrupole_coupling_size_MHz": 8.66, "highest_NQR_line_MHz": 1.81}, "Ti": {"Vzz_1e21_V_per_m2": -2.79, "asymmetry": 0.06, "isotope": "49Ti", "quadrupole_coupling_size_MHz": 16.7, "highest_NQR_line_MHz": 3.57}, "Ir1": {"Vzz_1e21_V_per_m2": -17.3, "asymmetry": 0.0, "Vzz_axis": "along c", "isotope": "191Ir", "quadrupole_coupling_size_MHz": 341, "highest_NQR_line_MHz": 170}, "Ir2": {"Vzz_1e21_V_per_m2": -27.0, "asymmetry": 0.0, "Vzz_axis": "along c", "isotope": "191Ir", "quadrupole_coupling_size_MHz": 533, "highest_NQR_line_MHz": 266}}}, "ground_state": {"method": "r²SCAN", "program": "dft", "energy_above_hull_meV_per_atom": 49, "magnetic_order": "none"}, "notes_on_the_results": {"notes": ["By Löwdin's projections in the DFT code, Ir1's d orbitals hold 8.07 electrons, and dxy + dx²−y² − (dxz + dyz)/2 − dz² is +0.12, with z along the axis of Vzz; Ir2's d orbitals hold 8.08 electrons, and dxy + dx²−y² − (dxz + dyz)/2 − dz² is −0.01, with z along the axis of Vzz. These counts move charge from anions to cations, so they compare only between sites with like neighbours, and to about 0.03 electron. A positive imbalance makes Vzz more positive, but uneven p orbitals, which aren't counted, often outweigh it.", "The gradient at Ir1 and Ir2 is less sure than the known error says.", "At Sc and Ti, a coarser mesh of k-points may change the gradient by up to a quarter, or by 0.04 × 10²¹ V/m² where it is small.", "The remaining notes are on the crystal's structure and ground state.", "The crystal lies 49 meV per atom above another structure of this formula, one built by analogy with a form of ScIrGe, in space group Pnma."]}, "run_times": {"this_property": ["r²SCAN single point with electric field gradients (9 atoms, 3,211 k-points): 88 s on 4 vCPUs (Intel Xeon).", "r²SCAN single point with electric field gradients on a coarser k-mesh as a check (9 atoms, 1,500 k-points): 95 s on 4 vCPUs (Intel Xeon).", "r²SCAN single point (9 atoms, 704 k-points): 42 s on 4 vCPUs (Intel Xeon).", "Together these used 15 vCPU-minutes."]}}